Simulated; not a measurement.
{"formula": "CsTlTiI6", "space_group": "P312", "property": "Bader charges", "method": {"name": "r²SCAN+rVV10, with Bader's analysis of the density", "program": "our DFT code", "known_error": "In our tests on over 100 crystals, our DFT code's and VASP's mean charges of an element differed by 0.01 e in the median, and by about 0.3 e at most, in perchlorates, where our DFT code's match a calculation with all the electrons."}, "notes": ["A Bader charge is not an oxidation state: in a salt it's usually smaller, and in an alloy it also counts how the atoms share the space.", "Our own script averages the atoms' charges, and gives any maximum of the density on a bond between two like atoms of a non-metal or metalloid to those atoms.", "The values leave out spin–orbit coupling.", "The remaining notes are on the crystal's structure and ground state.", "The gap of a halide in r²SCAN+rVV10 is typically 25 to 35% too narrow, by our tests.", "With spin–orbit coupling a gap in r²SCAN+rVV10 is usually too narrow, so it needn't be nearer the real one than the gap without."], "structure": {"cell": {"a": 8.292, "c": 7.234}, "sites": [["Cs", "1a", 0, 0, 0], ["Tl", "1d", "1/3", "2/3", 0.5], ["Ti", "1f", "2/3", "1/3", 0.5], ["I", "6l", 0.4037, 0.0569, 0.723]], "relaxed_in": "r²SCAN+rVV10", "starting_structure": "a calculated one from the Alexandria database"}, "values": {"mean_charges_e": {"Cs": 0.83, "Tl": 0.61, "Ti": 1.75, "I": -0.53}, "mean_basin_volumes_Å3": {"Cs": 40.8, "Tl": 33.2, "Ti": 10.6, "I": 51.9}}, "ground_state": {"method": "r²SCAN+rVV10", "program": "our DFT code", "energy_above_hull_meV_per_atom": 110, "magnetic_order": "none"}, "notes_on_the_results": {"notes": ["The basins leave out 8% of the cell, where the density is under 0.001 electrons per bohr³."]}, "run_times": {"this_property": ["Our DFT code, r²SCAN+rVV10 single point with Bader charges (9 atoms, 96 k-points): 32 s on 4 vCPUs (AMD EPYC)."]}}